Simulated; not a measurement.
{"formula": "CaYAl4", "space_group": "F-43m", "property": "orbital make-up of the electronic states", "method": {"name": "r²SCAN, with Löwdin's projections of the states", "program": "our DFT code", "known_error": "In our tests on 61 crystals, our DFT code and VASP agreed within 0.05 eV on a centre and 1 point on a share nine times in ten, but another choice of orbitals often changes a share by 10 to 60% of itself, and typically moves a centre by 0.1 eV, or by 0.3 for an early metal's d and 0.7 for a metal's p."}, "notes": ["Our DFT code projects the states on free atoms' orbitals, made orthogonal by Löwdin's method, and our own script averages over energy, so counts and shares are approximate.", "A shell's centre is the mean energy of the middle 80% of its filled states, over all its element's atoms, and its marks are the means around their 10% and 90% points. Its count includes its share of the bonds, so a formally empty shell has one too.", "Energies are from the Fermi level, and states are counted down to −17 eV. A shell may have gaps between its marks, so its centre is a mean and needn't be a level. Weight in a distant band can pull a mark far out, and the centre too.", "Densities of states are of both spins, and are converged to about 5%, except beside narrow peaks and in dips. Those at the Fermi level are averaged over about 0.1 eV, so beside a steep edge they take in its tail.", "The rest of the states lies in shells that aren't named, such as most elements' outer s, or in no orbital, as between the atoms. Most metals' empty p shells aren't projected on, so their neighbours' counts and shares take in part of that weight.", "The empty d shell of Ca is projected on for the shares, and not for the counts.", "The d shells of Ca and Y are wide enough to take in part of the neighbours' states, so their weight in the filled states and at the Fermi level can be too high."], "values": {"filled_shells": {"Y 4d": {"electrons_per_atom": 2.2, "centre_eV": -1.87, "lower_mark_eV": -5.2, "upper_mark_eV": -0.3}, "Al 3p": {"electrons_per_atom": 2.4, "centre_eV": -3.0, "lower_mark_eV": -7.0, "upper_mark_eV": -0.6}}, "states_at_the_fermi_level_per_eV_per_atom": 0.51, "mean_states_per_eV_per_atom_in_ranges_from_the_fermi_level": {"−1.5 to 0 eV": 0.46, "−0.3 to 0 eV": 0.42, "0 to 0.3 eV": 0.63, "0 to 1.5 eV": 0.4}, "shares_at_the_fermi_level_percent": {"Al 3p": 43, "Y 4d": 31, "Ca 3d": 15, "the rest": 11}, "states_at_the_fermi_level_per_eV_per_atom_of_its_element": {"Ca 3d": 0.45, "Y 4d": 0.94, "Al 3p": 0.33}}, "structure": {"cell": {"a": 7.909}, "sites": [["Ca", "4a", 0, 0, 0], ["Y", "4c", 0.25, 0.25, 0.25], ["Al", "16e", 0.6247, 0.6247, 0.6247]], "relaxed_in": "r²SCAN", "starting_structure": "a calculated one, made by putting other elements into a structure from the Materials Project or the Crystallography Open Database and relaxing it with the learned potential PET-OMat"}, "ground_state": {"method": "r²SCAN", "program": "our DFT code", "energy_above_hull_meV_per_atom": 17, "magnetic_order": "none"}, "notes_on_the_results": {"notes": ["Within 1.5 eV of the Fermi level the density of states, per eV and atom and averaged over about 0.1 eV, is highest (0.69) at +0.15 eV. It stays above half of that from −0.93 to +0.42 eV. Within 1.5 eV of the Fermi level it is lowest (0.24) at +1.30 eV."]}, "run_times": {"this_property": ["Our DFT code, r²SCAN single point with density of states, 2 runs (6 atoms, 8×8×8 k-mesh, 15×15×15 k-mesh for the density of states): 17 s each on 4 vCPUs (AMD EPYC).", "Of these, the runs added for the analysis of the shells (methods run: r²SCAN) used 68 vCPU-seconds.", "Of these, the runs added for the analysis of the Fermi level (methods run: r²SCAN) used 68 vCPU-seconds.", "A calculation may also rest on runs that weren't added for it."]}}